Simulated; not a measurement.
{"formula": "AgFe2S3", "space_group": "Cmce", "property": "lattice thermal conductivity", "of": {"temperature_K": 600}, "method": {"name": "the phonons' Boltzmann equation with three-phonon, four-phonon and isotope scattering but none by spins, and wave-like tunnelling between branches, on forces from r²SCAN", "program": "The DFT code, phono3py 4.13 and FourPhonon 1.3, with our own scripts for the force constants", "known_error": "In our tests near 300 K, some in PBEsol, crystals that were too anharmonic for this method or had imaginary modes came out at 0.3 to 4 times the measured value."}, "notes": ["The forces are those of the antiferromagnetic state that was calculated, at 0 K. Heat that the spins carry is left out, and so is their scattering of phonons. That scattering would lower the lattice's part, above all where the spins are disordered. In our test at 300 K, MnF₂, MnO and MnTe, and NiO and Fe₂O₃ with a U, came out at 0.7 to 1.4 times their measured conductivities, but Cr₂O₃ at 3.4 times.", "An element's sites are numbered in the order in which the structure lists them.", "Wavevectors q are in the reciprocal axes of the conventional cell.", "The remaining notes are on the crystal's structure and ground state.", "A real form can lie above another if it is made at high pressure or temperature. DFT can also misrank two forms, as r²SCAN puts rutile above anatase, and hcp Co above bcc.", "r²SCAN's large moments can open a gap in a chalcogenide or pnictide of Fe, Co or Ni that is really a metal, as FeSe is, though a real gap may also be over twice as wide.", "r²SCAN can choose the wrong magnetic order, or give one to a crystal that really has none."], "caution": "Some of these results are doubtful; see the notes after them.", "structure": {"cell": {"a": 11.589, "b": 6.589, "c": 12.943}, "sites": [["Ag", "8f", 0, 0.1451, 0.1956], ["Fe", "16g", 0.1648, 0.1592, 0.4372], ["S", "8f", 0, 0.2082, 0.876], ["S", "16g", 0.1768, 0.172, 0.6144]], "relaxed_in": "r²SCAN", "starting_structure": "a measured one from the Crystallography Open Database"}, "values": {"conductivity_W_per_m_K": null}, "ground_state": {"method": "r²SCAN", "program": "dft", "energy_above_hull_meV_per_atom": 6, "magnetic_order": "antiferromagnetic"}, "notes_on_the_results": {"notes": ["The conductivity isn't settled, since in displacements as large as thermal motion's at 600 K the cubic forces are 32.1% of the harmonic ones, and we trust force constants of the lattice at rest only up to 30%. The fitted force constants give no imaginary phonon.", "Its phonons' widths are on average 9.5% of their frequencies, where we trust this perturbation theory only up to 8%. The solution itself came to 0.67 W/(m K), as a mean over directions. That and the figures below may be far off, and count as no values. In our tests, crystals that were too anharmonic mostly came out at 0.4 to 0.9 times their measured conductivities, but CuI at 4 times. The force constants were fitted to the forces in 58 randomly displaced supercells, with Born charges found by perturbation theory with PBEsol+U, on the crystal as relaxed in that, with a U of 3.5 eV on Fe.", "By direction, the solution came to 0.91 W/(m K) along a, 0.72 along b and 0.37 along c.", "The heat capacity is 1.96 MJ/(m³ K). In displacements as large as classical thermal motion's, the cubic forces are 32% of the harmonic ones. The strongest bonds set that figure, which says little of a loosely held atom. Over all the modes, most of which carry little heat, the phonons' widths are on average 9.5% of their frequencies. Four-phonon collisions make 35% of the scattering of those that carry the heat.", "Half of the heat is carried by phonons below 24 cm⁻¹, and nine tenths below 113, in a spectrum that reaches 396 and whose widest gap runs from 262 to 295. Half is carried by free paths of over 15 nm, in modes that hold 0.34% of the heat capacity. Half is carried by phonons that are faster than 1.7 km/s, and half by those that live longer than 8.5 ps. These medians follow whichever modes still carry the heat, so more scattering can raise them. Those figures are of the mean over directions. In the worst one, half of the heat is carried by modes that hold 0.07% of the heat capacity, and the carriers' velocities have a median component that way of 1.2 km/s, and their lifetimes a median of 9.9 ps. In the best, those are 0.15%, 1.8 km/s and 8.6 ps.", "By frequency, in steps of 20 cm⁻¹ from zero, the shares of the heat are 37, 39, 5, 3, 3, 3, 1, 2 and 2%, with 4% above 180. By branch, counted from the lowest at each wavevector, the first 6 carry 24, 37, 4, 7, 7 and 1%, and the other 66 together 21%.", "These are the 8 modes with the largest shares of the heat on this mesh of 210 wavevectors, each with its number of equivalent wavevectors, its frequency, speed and lifetime, and their joint share: branch 2 at q = (1/5, 0, 0), ×2, 13 cm⁻¹, 2.2 km/s, 91 ps, 10.2%; branch 2 at q = (0, 1/7, 0), ×2, 16 cm⁻¹, 2.1 km/s, 41 ps, 6.1%; branch 1 at q = (1/5, 0, 0), ×2, 9 cm⁻¹, 1.8 km/s, 61 ps, 4.4%; branch 2 at q = (0, 0, 1/3), ×2, 13 cm⁻¹, 1.4 km/s, 41 ps, 3.4%; branch 2 at q = (1/5, 1/7, 0), ×4, 19 cm⁻¹, 2.0 km/s, 15 ps, 3.2%; branch 4 at q = (1/5, 0, 0), ×2, 25 cm⁻¹, 3.9 km/s, 8.6 ps, 3.0%; branch 5 at q = (0, 0, 1/3), ×2, 25 cm⁻¹, 2.6 km/s, 9.9 ps, 2.9%; branch 2 at q = (0, 1/7, 1/3), ×4, 21 cm⁻¹, 1.8 km/s, 13 ps, 2.7%. The modes nearest Γ also stand for the longer waves that the mesh misses, so their shares, and those of the lowest frequencies, depend on the mesh. The four-phonon rates are sampled at random, so the lifetime and share of a mode that is scattered mostly that way can be far off.", "It would be 43% higher without four-phonon scattering, the same with one isotope of each element, and the same by relaxation times, which treat every collision as resisting the flow. Tunnelling between modes gives 33% of it, or 0.22 W/(m K), which is left out of the shares of the heat above. Our own correction for the longest sound waves, which phono3py's mesh samples poorly, gives 12% of the conductivity. In grains of 100 nm, whose walls scatter every phonon, it is 0.56 W/(m K), or 84% as much. Of the heat in those grains, tunnelling aside, half is carried below 27 cm⁻¹ and nine tenths below 144, and the lowest three branches carry 57%. With the bulk crystal's tunnelling, the conductivity within such a grain is 0.73 W/(m K) along a, 0.63 along b and 0.32 along c. Tunnelling isn't calculated again for the mean values without four-phonon scattering, with one isotope of each element and in grains, but is held at 0.22 W/(m K).", "By the fitted force constants, the lowest optical mode at Γ is 18 cm⁻¹, moving the atoms mostly along b, with 39% of its kinetic energy on Ag, 34% on Fe and 27% on S (20% on S2); and the lowest mode of the waves that double the cell, at q = (0, 0, 1/2), is 13 cm⁻¹, moving the atoms mostly along b, with 36% of its kinetic energy on Ag, 35% on Fe and 29% on S (20% on S2). Under 40 cm⁻¹ the fit can be off by tens of cm⁻¹, and can hide a weak instability.", "At 600 K its phonons are strongly damped. Heat then also shifts their frequencies, which is left out, and can change the value by a third or more.", "A separate calculation of its harmonic spectrum, by frozen waves, found no imaginary mode at its own wavevectors.", "The remaining notes are on the crystal's structure and ground state.", "The crystal lies 6 meV per atom above another structure of this formula, a measured one (COD 9013697) in space group P2_1/c."]}, "run_times": {"this_property": ["Drawing of randomly displaced supercells: 2 s on 4 vCPUs (AMD EPYC).", "r²SCAN single point, 62 runs (spin-polarised): from 36 s (72 atoms, 6 k-points) to 3.9 min (120 atoms, 6 k-points) on 16 vCPUs, summing to 93 min.", "PBEsol+U single point (24 atoms, 24 k-points, spin-polarised): 51 s on 4 vCPUs (AMD EPYC).", "PBEsol+U single point (24 atoms, 108 k-points, spin-polarised): 34 s on 16 vCPUs (AMD EPYC).", "PBEsol+U relaxation (24 atoms, 24 k-points, spin-polarised, 6 steps): 34 s on 16 vCPUs (AMD EPYC).", "PBEsol+U single point with band energies, 2 runs (24 atoms, 108 k-points, spin-polarised): 45 s (bands at 4 k-points) and 71 s (bands at 50 k-points) on 16 vCPUs (AMD EPYC).", "PBEsol+U DFPT permittivity and Born charges with their ground state (24 atoms, 48 k-points, 192-point k-mesh for the field's response in a reduced basis, spin-polarised): 17 min on 16 vCPUs (AMD EPYC).", "phono3py and FourPhonon, phonon Boltzmann transport with three-phonon scattering and randomly sampled four-phonon processes, after a fit of force constants to given forces (24 atoms, 210 three-phonon q-points): 5.1 min on 16 vCPUs (Intel Xeon).", "Together these used 32 vCPU-hours."]}}